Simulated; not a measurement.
{"material": "amorphous Sc₂Si₂O₇ on Ge", "family": "amorphous insulators on silicon, germanium and other cubic channels", "design": {"channel": "Ge", "host": "Sc", "guest": "Si", "share": 0.5, "nitrogen": 0}, "what": "one periodic stack of amorphous Sc₂Si₂O₇ and Ge(001), with two interfaces", "formula": "Sc24Ge88O100Si24", "method": "A stack is periodic, with two abrupt interfaces on Ge(001), and has no native oxide, interlayer, hydrogen or fixed charge. The insulator has just enough extra anions to take the electrons of the faces' cut bonds. The insulator was melted and quenched between the faces by the learned potential PET-MAD, with every mass set to 25 u, under restraints that keep the channel whole, its back bonds free of anions, the anions apart and the film unpolarised. Then r²SCAN relaxed it for up to about eight steps at one k-point, with the channel's inner planes held, and lined up the two sides by the potentials at their atoms. The insulator's edges are medians over 6 cells of the glass alone, which PET-MAD quenched and r²SCAN relaxed. They are from PBE0 with 1/ε∞ of exact exchange, in one snapshot of PET-MAD's zero-point and 300 K vibrations. The channel's edges are HSE06's at r²SCAN's lattice, with the valence edge raised as spin–orbit coupling raises r²SCAN's. The code is our DFT code, but for the channel's lattice and spin–orbit shift and the glass's ε∞, which are VASP's.", "check_against_measurements": {"summary": "This method failed its check, against internal photoemission from one group on 12 channels and photoemission from seven groups on silicon. Between channels, a change in the insulator's conduction edge over the channel's valence edge was 0.68 eV off (root mean square), where 0.5 was allowed and predicting no change gives 0.70. A change of insulator was 0.69 eV off for electrons, against 0.64, and 0.87 for holes, against 0.92. Without silica, both were about twice as far off as predicting no change. Against internal photoemission, the conduction edges of insulators other than silica lay 0.5 eV too low on silicon, on average, and 0.5 eV too high on germanium. Barriers for holes were 0.7 eV too high on average, and Al₂O₃'s and HfO₂'s on silicon 0.9 to 2.3 eV too high. Nine of the alloy channels weren't compared, SiGe among them. The channel's gap, which the barrier for electrons subtracts, is unchecked, as are the density, the permittivity and the bonds.", "properties": {}}, "caveats": ["The potential feels no long-range field, and it sets where the ions near the interface end up, and so the interface's dipole. Melting eight pairs again in r²SCAN moved their mean barriers by up to 0.7 eV, and the standard errors leave that out.", "A stack has a gap if r²SCAN gives it over 0.3 eV at its one k-point. The others are averaged in, and the mean is unsound if they are the majority.", "By our own rule, a cell is partly crystallised if its cations' strongest Bragg peak is over half a perfect crystal's. Glassy ones have 0.15 to 0.4 of it, and some lie between.", "The hybrid's gaps of these glasses can miss those of real films by about 2 eV either way. Silica's is 9.9 eV against a measured 8.9 (Afanas'ev and Stesmans, 2000)."], "this_stack": {"electron_barrier_ev": 3.544, "hole_barrier_ev": 3.301, "r2scan_gap_at_one_k_point_ev": 0.893}, "mean_of_all_stacks": {"electron_barrier_ev": 3.329, "hole_barrier_ev": 3.513, "percent_with_a_gap": 80.0}, "partly_crystallised": false, "strongest_bragg_peak_of_the_cations": 0.24, "mean_atom_of_the_channel_faces": {"bonds_to_insulator_anions": 2.0, "bonds_to_insulator_cations": 0.062, "bonds_along_the_face": 0.0, "share_with_under_four_bonds": 0.0}, "largest_force_left_ev_angstrom": 0.03, "quench_ps": 13.8, "structure_from_learned_potential": {"lattice_angstrom": [[11.361, 0.0, 0.0], [0.0, 11.361, 0.0], [0.0, 0.0, 31.658]], "sites_fractional": [["Ge", 0.0179, 0.0137, 0.4471], ["Ge", 0.2356, 0.2092, 0.4491], ["Ge", 0.0243, 0.5128, 0.4399], ["Ge", 0.2434, 0.7134, 0.4511], ["Ge", 0.5159, 0.0272, 0.4454], ["Ge", 0.7335, 0.2375, 0.4509], ["Ge", 0.5261, 0.5017, 0.4526], ["Ge", 0.7342, 0.7246, 0.4551], ["Ge", 0.139, 0.3653, 0.4035], ["Ge", 0.3728, 0.1195, 0.3989], ["Ge", 0.1343, 0.8674, 0.4077], ["Ge", 0.3797, 0.6075, 0.4053], ["Ge", 0.6306, 0.3704, 0.4036], ["Ge", 0.8781, 0.1287, 0.4054], ["Ge", 0.6299, 0.873, 0.4087], ["Ge", 0.8688, 0.622, 0.4047], ["Ge", 0.0013, 0.2514, 0.3598], ["Ge", 0.2464, 0.9925, 0.3583], ["Ge", 0.9989, 0.7513, 0.3616], ["Ge", 0.2529, 0.4957, 0.3583], ["Ge", 0.4979, 0.2522, 0.3586], ["Ge", 0.7512, 0.0, 0.3615], ["Ge", 0.5006, 0.7483, 0.3624], ["Ge", 0.749, 0.4992, 0.3587], ["Ge", 0.125, 0.125, 0.314], ["Ge", 0.375, 0.375, 0.314], ["Ge", 0.125, 0.625, 0.314], ["Ge", 0.375, 0.875, 0.314], ["Ge", 0.625, 0.125, 0.314], ["Ge", 0.875, 0.375, 0.314], ["Ge", 0.625, 0.625, 0.314], ["Ge", 0.875, 0.875, 0.314], ["Ge", 0.0, 0.0, 0.2691], ["Ge", 0.25, 0.25, 0.2691], ["Ge", 0.0, 0.5, 0.2691], ["Ge", 0.25, 0.75, 0.2691], ["Ge", 0.5, 0.0, 0.2691], ["Ge", 0.75, 0.25, 0.2691], ["Ge", 0.5, 0.5, 0.2691], ["Ge", 0.75, 0.75, 0.2691], ["Ge", 0.125, 0.375, 0.2243], ["Ge", 0.375, 0.125, 0.2243], ["Ge", 0.125, 0.875, 0.2243], ["Ge", 0.375, 0.625, 0.2243], ["Ge", 0.625, 0.375, 0.2243], ["Ge", 0.875, 0.125, 0.2243], ["Ge", 0.625, 0.875, 0.2243], ["Ge", 0.875, 0.625, 0.2243], ["Ge", 0.0, 0.25, 0.1794], ["Ge", 0.25, 0.0, 0.1794], ["Ge", 0.0, 0.75, 0.1794], ["Ge", 0.25, 0.5, 0.1794], ["Ge", 0.5, 0.25, 0.1794], ["Ge", 0.75, 0.0, 0.1794], ["Ge", 0.5, 0.75, 0.1794], ["Ge", 0.75, 0.5, 0.1794], ["Ge", 0.125, 0.125, 0.1346], ["Ge", 0.375, 0.375, 0.1346], ["Ge", 0.125, 0.625, 0.1346], ["Ge", 0.375, 0.875, 0.1346], ["Ge", 0.625, 0.125, 0.1346], ["Ge", 0.875, 0.375, 0.1346], ["Ge", 0.625, 0.625, 0.1346], ["Ge", 0.875, 0.875, 0.1346], ["Ge", 0.0007, 0.9992, 0.0862], ["Ge", 0.2479, 0.2552, 0.0917], ["Ge", 0.0007, 0.5044, 0.0843], ["Ge", 0.2576, 0.7407, 0.089], ["Ge", 0.5018, 0.9962, 0.0903], ["Ge", 0.7559, 0.2491, 0.0887], ["Ge", 0.5042, 0.4936, 0.0923], ["Ge", 0.7536, 0.7526, 0.0844], ["Ge", 0.1403, 0.3793, 0.0419], ["Ge", 0.3845, 0.1367, 0.0524], ["Ge", 0.1507, 0.8808, 0.0457], ["Ge", 0.376, 0.5993, 0.0459], ["Ge", 0.6335, 0.3822, 0.0474], ["Ge", 0.8709, 0.1281, 0.0389], ["Ge", 0.6168, 0.8777, 0.0397], ["Ge", 0.8814, 0.6333, 0.0337], ["Ge", 0.0337, 0.2356, 0.0003], ["Ge", 0.2559, 0.0379, 0.0046], ["Ge", 0.0316, 0.7735, 0.9954], ["Ge", 0.3006, 0.4483, 0.9913], ["Ge", 0.5108, 0.25, 0.0068], ["Ge", 0.7055, 0.0368, 0.9944], ["Ge", 0.4998, 0.7204, 0.0027], ["Ge", 0.7138, 0.5245, 0.9963], ["O", 0.8748, 0.1212, 0.5433], ["O", 0.9641, 0.2666, 0.7312], ["O", 0.6751, 0.6741, 0.7245], ["O", 0.9089, 0.0847, 0.6858], ["O", 0.4719, 0.9263, 0.8232], ["O", 0.0318, 0.583, 0.5486], ["O", 0.7422, 0.3122, 0.5], ["Si", 0.7549, 0.7651, 0.555], ["O", 0.9892, 0.432, 0.4867], ["O", 0.314, 0.7194, 0.5011], ["Si", 0.8627, 0.9625, 0.6668], ["O", 0.3771, 0.7604, 0.9701], ["O", 0.4462, 0.3948, 0.864], ["O", 0.959, 0.9138, 0.6331], ["Sc", 0.924, 0.2296, 0.7923], ["Sc", 0.2166, 0.633, 0.5603], ["Sc", 0.77, 0.6822, 0.6717], ["O", 0.1691, 0.5743, 0.7765], ["Si", 0.9393, 0.2237, 0.6831], ["O", 0.9495, 0.8956, 0.9753], ["O", 0.1316, 0.9768, 0.734], ["O", 0.8228, 0.2928, 0.6636], ["O", 0.1202, 0.1078, 0.9951], ["O", 0.5931, 0.6479, 0.463], ["Si", 0.9725, 0.2255, 0.9088], ["Sc", 0.6297, 0.2388, 0.7668], ["O", 0.1185, 0.1192, 0.468], ["Si", 0.9152, 0.9863, 0.539], ["Si", 0.6761, 0.7274, 0.7722], ["Sc", 0.0879, 0.5593, 0.9156], ["O", 0.8747, 0.0403, 0.7799], ["O", 0.6406, 0.7811, 0.647], ["O", 0.5371, 0.7563, 0.7782], ["O", 0.154, 0.4922, 0.8629], ["O", 0.389, 0.1777, 0.6556], ["O", 0.3461, 0.0838, 0.7524], ["O", 0.3539, 0.8453, 0.738], ["O", 0.0158, 0.6705, 0.8706], ["Sc", 0.0453, 0.5569, 0.8171], ["Si", 0.0758, 0.4597, 0.5277], ["O", 0.3526, 0.7644, 0.6594], ["O", 0.5752, 0.6786, 0.8674], ["Sc", 0.9479, 0.8694, 0.7587], ["O", 0.4872, 0.5998, 0.661], ["O", 0.7491, 0.3535, 0.5859], ["O", 0.332, 0.0739, 0.562], ["O", 0.932, 0.512, 0.9309], ["O", 0.332, 0.0596, 0.9564], ["O", 0.6079, 0.63, 0.9767], ["O", 0.0145, 0.3909, 0.7975], ["Sc", 0.481, 0.6645, 0.5229], ["O", 0.0937, 0.497, 0.7014], ["O", 0.1782, 0.55, 0.6182], ["O", 0.7238, 0.6294, 0.8051], ["O", 0.9432, 0.8935, 0.8947], ["O", 0.1399, 0.6979, 0.958], ["Si", 0.8086, 0.4033, 0.6311], ["O", 0.2167, 0.8817, 0.9274], ["O", 0.6008, 0.1465, 0.9775], ["O", 0.8085, 0.8994, 0.5548], ["O", 0.2805, 0.2547, 0.8423], ["O", 0.8531, 0.8563, 0.7006], ["O", 0.3106, 0.6883, 0.8936], ["Si", 0.707, 0.6369, 0.8567], ["O", 0.9342, 0.4578, 0.6182], ["O", 0.1099, 0.6331, 0.4591], ["O", 0.6089, 0.7484, 0.5574], ["O", 0.7892, 0.716, 0.507], ["O", 0.5136, 0.2069, 0.5385], ["Si", 0.4266, 0.2689, 0.8428], ["O", 0.4902, 0.1642, 0.8679], ["Si", 0.7454, 0.9931, 0.7947], ["Sc", 0.3784, 0.2726, 0.7323], ["Sc", 0.1092, 0.3751, 0.617], ["O", 0.7297, 0.9914, 0.6485], ["O", 0.1505, 0.71, 0.694], ["Sc", 0.4784, 0.732, 0.714], ["O", 0.3228, 0.2243, 0.4945], ["O", 0.237, 0.0547, 0.8776], ["O", 0.5139, 0.4825, 0.5096], ["Sc", 0.2861, 0.5871, 0.6694], ["Si", 0.0375, 0.6293, 0.708], ["O", 0.753, 0.5113, 0.8752], ["Si", 0.8202, 0.4415, 0.9129], ["Si", 0.2008, 0.0908, 0.7536], ["O", 0.3657, 0.6003, 0.7311], ["O", 0.2138, 0.485, 0.5238], ["O", 0.9668, 0.8286, 0.8168], ["O", 0.44, 0.0153, 0.4937], ["Si", 0.3728, 0.3068, 0.6334], ["O", 0.1418, 0.1104, 0.8011], ["O", 0.9331, 0.0999, 0.928], ["O", 0.5525, 0.3182, 0.7162], ["O", 0.048, 0.2503, 0.6526], ["O", 0.2655, 0.3103, 0.6019], ["Sc", 0.9832, 0.6335, 0.6064], ["Sc", 0.5579, 0.0105, 0.8691], ["O", 0.6308, 0.1239, 0.4598], ["O", 0.4119, 0.3421, 0.9772], ["Si", 0.3086, 0.5474, 0.774], ["Sc", 0.3505, 0.038, 0.6199], ["Sc", 0.2316, 0.8612, 0.6953], ["O", 0.4714, 0.261, 0.7931], ["O", 0.0417, 0.2902, 0.9472], ["Sc", 0.1164, 0.3777, 0.7467], ["O", 0.0428, 0.9713, 0.5624], ["O", 0.0532, 0.2037, 0.8663], ["Sc", 0.4851, 0.7373, 0.6175], ["Sc", 0.5512, 0.4404, 0.6699], ["O", 0.9759, 0.679, 0.7504], ["O", 0.3679, 0.597, 0.8172], ["O", 0.7517, 0.8512, 0.7775], ["O", 0.0409, 0.3441, 0.556], ["Si", 0.0805, 0.9037, 0.6058], ["Si", 0.3102, 0.9835, 0.9135], ["O", 0.193, 0.9536, 0.6336], ["O", 0.1952, 0.22, 0.7305], ["O", 0.7965, 0.7401, 0.8712], ["O", 0.3006, 0.4052, 0.7643], ["O", 0.7202, 0.4999, 0.653], ["Si", 0.4009, 0.1306, 0.5231], ["O", 0.7187, 0.9987, 0.8441], ["O", 0.5007, 0.9388, 0.6235], ["O", 0.1073, 0.7675, 0.593], ["O", 0.8639, 0.3116, 0.8952], ["O", 0.4302, 0.9184, 0.9003], ["O", 0.8186, 0.6942, 0.5933], ["O", 0.6373, 0.059, 0.7687], ["O", 0.7316, 0.4265, 0.9532], ["Sc", 0.325, 0.5089, 0.8757], ["O", 0.5009, 0.3572, 0.6134], ["Sc", 0.4414, 0.7569, 0.8425], ["Si", 0.6086, 0.9198, 0.6574], ["Sc", 0.4727, 0.9585, 0.762], ["O", 0.7689, 0.2797, 0.7955], ["Si", 0.8938, 0.9637, 0.9344], ["Si", 0.2688, 0.7521, 0.9369], ["Si", 0.9304, 0.7839, 0.8627], ["Sc", 0.583, 0.3501, 0.5531], ["O", 0.5553, 0.9143, 0.7044], ["O", 0.9381, 0.9508, 0.4891], ["O", 0.2546, 0.4928, 0.9408], ["O", 0.3565, 0.3982, 0.6743], ["O", 0.9411, 0.6448, 0.6696], ["O", 0.3926, 0.6474, 0.5749], ["Sc", 0.8717, 0.2876, 0.5433], ["O", 0.7515, 0.9749, 0.9445], ["Si", 0.1816, 0.1554, 0.8482]]}, "structure_after_r2scan": {"lattice_angstrom": [[11.361, 0.0, 0.0], [0.0, 11.361, 0.0], [0.0, 0.0, 31.658]], "sites_fractional": [["Ge", 0.0161, 0.0174, 0.4458], ["Ge", 0.2333, 0.2118, 0.4474], ["Ge", 0.0194, 0.515, 0.4386], ["Ge", 0.2356, 0.7161, 0.4492], ["Ge", 0.5147, 0.0289, 0.4447], ["Ge", 0.7264, 0.2392, 0.45], ["Ge", 0.5206, 0.5073, 0.4516], ["Ge", 0.7294, 0.7262, 0.4536], ["Ge", 0.1359, 0.3685, 0.4034], ["Ge", 0.3721, 0.1216, 0.3985], ["Ge", 0.131, 0.8712, 0.407], ["Ge", 0.3751, 0.6113, 0.4048], ["Ge", 0.6254, 0.373, 0.4035], ["Ge", 0.8755, 0.1327, 0.4057], ["Ge", 0.627, 0.875, 0.4084], ["Ge", 0.865, 0.6236, 0.4041], ["Ge", 0.0008, 0.2516, 0.3591], ["Ge", 0.2469, 0.9932, 0.3576], ["Ge", 0.9987, 0.7515, 0.3607], ["Ge", 0.252, 0.4958, 0.3576], ["Ge", 0.4971, 0.2528, 0.3578], ["Ge", 0.7507, 0.0014, 0.361], ["Ge", 0.5005, 0.7482, 0.3615], ["Ge", 0.7475, 0.4986, 0.358], ["Ge", 0.125, 0.125, 0.314], ["Ge", 0.375, 0.375, 0.314], ["Ge", 0.125, 0.625, 0.314], ["Ge", 0.375, 0.875, 0.314], ["Ge", 0.625, 0.125, 0.314], ["Ge", 0.875, 0.375, 0.314], ["Ge", 0.625, 0.625, 0.314], ["Ge", 0.875, 0.875, 0.314], ["Ge", 0.0, 0.0, 0.2691], ["Ge", 0.25, 0.25, 0.2691], ["Ge", 0.0, 0.5, 0.2691], ["Ge", 0.25, 0.75, 0.2691], ["Ge", 0.5, 0.0, 0.2691], ["Ge", 0.75, 0.25, 0.2691], ["Ge", 0.5, 0.5, 0.2691], ["Ge", 0.75, 0.75, 0.2691], ["Ge", 0.125, 0.375, 0.2243], ["Ge", 0.375, 0.125, 0.2243], ["Ge", 0.125, 0.875, 0.2243], ["Ge", 0.375, 0.625, 0.2243], ["Ge", 0.625, 0.375, 0.2243], ["Ge", 0.875, 0.125, 0.2243], ["Ge", 0.625, 0.875, 0.2243], ["Ge", 0.875, 0.625, 0.2243], ["Ge", 0.0, 0.25, 0.1794], ["Ge", 0.25, 0.0, 0.1794], ["Ge", 0.0, 0.75, 0.1794], ["Ge", 0.25, 0.5, 0.1794], ["Ge", 0.5, 0.25, 0.1794], ["Ge", 0.75, 0.0, 0.1794], ["Ge", 0.5, 0.75, 0.1794], ["Ge", 0.75, 0.5, 0.1794], ["Ge", 0.125, 0.125, 0.1346], ["Ge", 0.375, 0.375, 0.1346], ["Ge", 0.125, 0.625, 0.1346], ["Ge", 0.375, 0.875, 0.1346], ["Ge", 0.625, 0.125, 0.1346], ["Ge", 0.875, 0.375, 0.1346], ["Ge", 0.625, 0.625, 0.1346], ["Ge", 0.875, 0.875, 0.1346], ["Ge", 0.9973, 0.001, 0.0866], ["Ge", 0.2463, 0.2562, 0.092], ["Ge", 0.9986, 0.5072, 0.0854], ["Ge", 0.2553, 0.7419, 0.0896], ["Ge", 0.5009, 0.9963, 0.0911], ["Ge", 0.7525, 0.2508, 0.0898], ["Ge", 0.501, 0.4963, 0.0927], ["Ge", 0.7516, 0.7539, 0.0848], ["Ge", 0.135, 0.3822, 0.043], ["Ge", 0.3813, 0.1343, 0.0529], ["Ge", 0.1461, 0.8808, 0.0465], ["Ge", 0.3714, 0.6013, 0.0464], ["Ge", 0.6294, 0.3824, 0.0484], ["Ge", 0.8617, 0.1275, 0.0399], ["Ge", 0.6132, 0.8782, 0.0401], ["Ge", 0.8786, 0.6335, 0.034], ["Ge", 0.0215, 0.2396, 0.0041], ["Ge", 0.2432, 0.0436, 0.0063], ["Ge", 0.0279, 0.7749, 0.9968], ["Ge", 0.2941, 0.4511, 0.9928], ["Ge", 0.5047, 0.2523, 0.0084], ["Ge", 0.6978, 0.0382, 0.9956], ["Ge", 0.4955, 0.7218, 0.0042], ["Ge", 0.7094, 0.5254, 0.9978], ["O", 0.8653, 0.1289, 0.537], ["O", 0.9432, 0.2708, 0.7297], ["O", 0.664, 0.6743, 0.7235], ["O", 0.8929, 0.0902, 0.6836], ["O", 0.4475, 0.9174, 0.8253], ["O", 0.0222, 0.5852, 0.5464], ["O", 0.7307, 0.3194, 0.4983], ["Si", 0.7433, 0.7742, 0.5525], ["O", 0.9826, 0.4319, 0.4852], ["O", 0.3038, 0.7233, 0.4996], ["Si", 0.8464, 0.9673, 0.6651], ["O", 0.3747, 0.7593, 0.9701], ["O", 0.4351, 0.3967, 0.8643], ["O", 0.9446, 0.9165, 0.6324], ["Sc", 0.9052, 0.2301, 0.7905], ["Sc", 0.2061, 0.6374, 0.558], ["Sc", 0.7578, 0.6894, 0.6703], ["O", 0.1491, 0.5831, 0.7776], ["Si", 0.9226, 0.2293, 0.6811], ["O", 0.9463, 0.896, 0.9763], ["O", 0.1176, 0.9798, 0.7335], ["O", 0.8079, 0.2987, 0.6609], ["O", 0.1031, 0.1082, 0.0085], ["O", 0.5876, 0.6525, 0.4622], ["Si", 0.9671, 0.2239, 0.9111], ["Sc", 0.6123, 0.2421, 0.7655], ["O", 0.1172, 0.122, 0.4669], ["Si", 0.9052, 0.9933, 0.5358], ["Si", 0.6655, 0.7255, 0.7713], ["Sc", 0.0802, 0.5655, 0.9172], ["O", 0.8554, 0.0437, 0.78], ["O", 0.6224, 0.7856, 0.6477], ["O", 0.5256, 0.7521, 0.7778], ["O", 0.1442, 0.4915, 0.8654], ["O", 0.3752, 0.1832, 0.654], ["O", 0.3301, 0.0869, 0.753], ["O", 0.3402, 0.8468, 0.7379], ["O", 0.004, 0.671, 0.8711], ["Sc", 0.035, 0.5488, 0.8203], ["Si", 0.0673, 0.4613, 0.5263], ["O", 0.3402, 0.7699, 0.6591], ["O", 0.5639, 0.6681, 0.8662], ["Sc", 0.9307, 0.8701, 0.7579], ["O", 0.4718, 0.604, 0.66], ["O", 0.7379, 0.3605, 0.5833], ["O", 0.3222, 0.0777, 0.5595], ["O", 0.9261, 0.5112, 0.9324], ["O", 0.2897, 0.0884, 0.9556], ["O", 0.6032, 0.6302, 0.9789], ["O", 0.0022, 0.3871, 0.7976], ["Sc", 0.4711, 0.6707, 0.5206], ["O", 0.0757, 0.5038, 0.7007], ["O", 0.1666, 0.5561, 0.6167], ["O", 0.7152, 0.6285, 0.8044], ["O", 0.9317, 0.8904, 0.8958], ["O", 0.1362, 0.7026, 0.9588], ["Si", 0.7954, 0.4101, 0.6286], ["O", 0.2155, 0.888, 0.9297], ["O", 0.594, 0.1484, 0.979], ["O", 0.7971, 0.9084, 0.5518], ["O", 0.2681, 0.2579, 0.8418], ["O", 0.8343, 0.8625, 0.6992], ["O", 0.3023, 0.6927, 0.8935], ["Si", 0.6981, 0.6326, 0.8562], ["O", 0.9215, 0.4646, 0.6164], ["O", 0.1026, 0.6363, 0.4581], ["O", 0.5979, 0.7581, 0.555], ["O", 0.7823, 0.7204, 0.5058], ["O", 0.5077, 0.208, 0.5381], ["Si", 0.4134, 0.2742, 0.8406], ["O", 0.4817, 0.1681, 0.8626], ["Si", 0.7283, 0.9924, 0.7954], ["Sc", 0.3611, 0.2795, 0.7306], ["Sc", 0.0965, 0.3815, 0.616], ["O", 0.7129, 0.9958, 0.6471], ["O", 0.1386, 0.7149, 0.6922], ["Sc", 0.465, 0.7347, 0.7126], ["O", 0.322, 0.2293, 0.4925], ["O", 0.2286, 0.0528, 0.8749], ["O", 0.506, 0.4871, 0.5085], ["Sc", 0.273, 0.5923, 0.6679], ["Si", 0.0228, 0.6376, 0.7052], ["O", 0.7488, 0.5087, 0.8752], ["Si", 0.814, 0.4412, 0.9141], ["Si", 0.185, 0.0944, 0.7531], ["O", 0.3472, 0.6058, 0.7304], ["O", 0.2052, 0.4876, 0.5229], ["O", 0.9493, 0.8296, 0.8166], ["O", 0.436, 0.0179, 0.4927], ["Si", 0.3601, 0.3125, 0.6319], ["O", 0.1262, 0.1142, 0.8008], ["O", 0.9269, 0.0978, 0.9296], ["O", 0.5366, 0.3223, 0.7148], ["O", 0.0348, 0.2585, 0.6526], ["O", 0.2523, 0.3151, 0.6006], ["Sc", 0.9689, 0.6408, 0.6031], ["Sc", 0.5407, 0.0119, 0.8674], ["O", 0.6349, 0.1177, 0.46], ["O", 0.4055, 0.3455, 0.9795], ["Si", 0.287, 0.5504, 0.7724], ["Sc", 0.3348, 0.0453, 0.6177], ["Sc", 0.2188, 0.8664, 0.6944], ["O", 0.4534, 0.2736, 0.7906], ["O", 0.0378, 0.2847, 0.9501], ["Sc", 0.0948, 0.3785, 0.7442], ["O", 0.0283, 0.9821, 0.5623], ["O", 0.0473, 0.2047, 0.869], ["Sc", 0.4705, 0.7435, 0.6163], ["Sc", 0.5393, 0.4452, 0.6687], ["O", 0.9574, 0.6907, 0.7461], ["O", 0.3513, 0.5913, 0.8159], ["O", 0.7362, 0.8519, 0.7767], ["O", 0.0306, 0.3484, 0.5553], ["Si", 0.0655, 0.9095, 0.6045], ["Si", 0.298, 0.9989, 0.9155], ["O", 0.1785, 0.9585, 0.6323], ["O", 0.1781, 0.2219, 0.7294], ["O", 0.784, 0.7373, 0.8719], ["O", 0.2764, 0.4097, 0.7616], ["O", 0.707, 0.506, 0.6508], ["Si", 0.3957, 0.1333, 0.5214], ["O", 0.7044, 0.9902, 0.845], ["O", 0.4834, 0.9441, 0.6238], ["O", 0.0928, 0.7743, 0.5906], ["O", 0.8577, 0.3097, 0.8982], ["O", 0.4289, 0.9514, 0.9101], ["O", 0.8046, 0.7037, 0.5915], ["O", 0.6167, 0.0605, 0.7721], ["O", 0.724, 0.4288, 0.9541], ["Sc", 0.316, 0.5102, 0.8773], ["O", 0.4882, 0.3628, 0.6122], ["Sc", 0.4331, 0.7435, 0.8371], ["Si", 0.5917, 0.9253, 0.6575], ["Sc", 0.4539, 0.9599, 0.7633], ["O", 0.7512, 0.2832, 0.7942], ["Si", 0.8866, 0.962, 0.9357], ["Si", 0.2657, 0.7572, 0.9372], ["Si", 0.917, 0.7835, 0.8626], ["Sc", 0.5725, 0.3542, 0.5516], ["O", 0.5405, 0.9199, 0.705], ["O", 0.9366, 0.9514, 0.4874], ["O", 0.2478, 0.4957, 0.9424], ["O", 0.3421, 0.4033, 0.6729], ["O", 0.9291, 0.6534, 0.6661], ["O", 0.3821, 0.6541, 0.5728], ["Sc", 0.862, 0.2955, 0.54], ["O", 0.7456, 0.9732, 0.9469], ["Si", 0.1706, 0.1571, 0.8476]]}, "definitions": "The barrier for holes is the channel's valence edge less the insulator's, and that for electrons is the insulator's conduction edge less the channel's. By our own rule, the glass's valence edge passes over one filled level for every 20 anions, which in oxides usually puts it 0.2 to 0.7 eV under the highest, and with nitrogen can put it further. Its conduction edge passes over up to as many empty levels that are spread over fewer than ten atoms.", "run_times": ["r²SCAN and HSE06 on the channel's crystal in our DFT code (8 atoms): 44 s on 16 vCPUs (Intel Xeon).", "melt, quench and vibrations of the glass with PET-MAD, 6 runs (110 atoms): 1,724 to 2,504 s each on 4 vCPUs (AMD EPYC).", "r²SCAN relaxation of the glass in our DFT code, 6 runs (110 atoms): 144 to 370 s each on 16 vCPUs (AMD EPYC, Intel Xeon).", "levels of the glass in our DFT code, once with HSE06 and twice with dielectric-dependent PBE0, 6 runs (110 atoms): 204 to 1,012 s each on 16 vCPUs (AMD EPYC).", "melt and quench of the insulator on the channel with PET-MAD, 10 runs (236 atoms): 1,069 to 1,780 s each on 16 vCPUs (AMD EPYC).", "r²SCAN relaxation of the stack in our DFT code, 10 runs (236 atoms): 254 to 833 s each on 16 vCPUs (AMD EPYC, Intel Xeon)."]}